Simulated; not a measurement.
{"formula": "MoMnSb", "space_group": "F-43m", "property": "orbital make-up of the electronic states", "method": {"name": "r²SCAN, with Löwdin's projections of the states", "program": "our DFT code", "known_error": "In our tests on 61 crystals, our DFT code and VASP agreed within 0.05 eV on a centre and 1 point on a share nine times in ten, but another choice of orbitals often changes a share by 10 to 60% of itself, and typically moves a centre by 0.1 eV, or by 0.3 for an early metal's d and 0.7 for a metal's p."}, "notes": ["Our DFT code projects the states on free atoms' orbitals, made orthogonal by Löwdin's method, and our own script averages over energy, so counts and shares are approximate.", "A shell's centre is the mean energy of the middle 80% of its filled states, over all its element's atoms, and its marks are the means around their 10% and 90% points. Its count includes its share of the bonds, so a formally empty shell has one too.", "Energies are from the Fermi level, and states are counted down to −12 eV, or −17 for Mo 4d, Sb 5s and Sb 5p. A shell may have gaps between its marks, so its centre is a mean and needn't be a level. Weight in a distant band can pull a mark far out, and the centre too.", "Densities of states are of both spins, and are converged to about 5%, except beside narrow peaks and in dips. Those at the Fermi level are averaged over about 0.1 eV, so beside a steep edge they take in its tail.", "The rest of the states lies in shells that aren't named, such as most elements' outer s, or in no orbital, as between the atoms. Most metals' empty p shells aren't projected on, so their neighbours' counts and shares take in part of that weight.", "These states are calculated without spin–orbit coupling, which would split Sb 5p.", "The remaining notes are on the crystal's structure and ground state.", "r²SCAN can give a metal moments that are too large, or that the real one lacks, and can choose the wrong order."], "caution": "The crystal's structure or ground state is in some doubt; see the notes after the results.", "values": {"filled_shells": {"Mo 4d": {"electrons_per_atom": 5.3, "centre_eV": -2.59, "lower_mark_eV": -5.3, "upper_mark_eV": -1.3}, "Mn 3d": {"electrons_per_atom": 6.1, "centre_eV": -1.77, "lower_mark_eV": -4.1, "upper_mark_eV": -0.6}, "Sb 5s": {"electrons_per_atom": 1.4, "centre_eV": -10.68, "lower_mark_eV": -11.4, "upper_mark_eV": -8.2}, "Sb 5p": {"electrons_per_atom": 3.5, "centre_eV": -4.28, "lower_mark_eV": -5.9, "upper_mark_eV": -1.8}}, "states_at_the_fermi_level_per_eV_per_atom": 0.18, "mean_states_per_eV_per_atom_in_ranges_from_the_fermi_level": {"−1.5 to 0 eV": 0.75, "−0.3 to 0 eV": 0.23, "0 to 0.3 eV": 0.14, "0 to 1.5 eV": 0.79}, "shares_at_the_fermi_level_percent": {"Mn 3d": 55, "Mo 4d": 32, "Sb 5p": 6, "the rest": 7}, "states_at_the_fermi_level_per_eV_per_atom_of_its_element": {"Mo 4d": 0.18, "Mn 3d": 0.3, "Sb 5s": 0.001, "Sb 5p": 0.031}}, "structure": {"cell": {"a": 5.877}, "sites": [["Mo", "4a", 0, 0, 0], ["Mn", "4c", 0.25, 0.25, 0.25], ["Sb", "4b", 0.5, 0.5, 0.5]], "relaxed_in": "r²SCAN", "starting_structure": "a calculated one from the Open Quantum Materials Database"}, "ground_state": {"method": "r²SCAN", "program": "our DFT code", "energy_above_hull_meV_per_atom": 286, "magnetic_order": "antiferromagnetic", "kind_of_order_is_decided_in_this_method": false}, "notes_on_the_results": {"notes": ["Within 1.5 eV of the Fermi level the density of states, per eV and atom and averaged over about 0.1 eV, is highest (1.81) at the upper end of that range. Within 1.5 eV of the Fermi level it is lowest (0.13) at +0.15 eV.", "The remaining notes are on the crystal's structure and ground state.", "The magnetic order is undecided, since the lowest states are too close to rank with confidence."]}, "run_times": {"this_property": ["Our DFT code, r²SCAN single point with density of states, 3 runs (6 atoms, 2,816-point k-mesh for the density of states, spin-polarised): from 50 s (486 k-points) to 96 s (1,521 k-points) on 16 vCPUs, summing to 3.9 min."]}}